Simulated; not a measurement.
{"formula": "Bi2Ti4O11", "space_group": "C2/c", "property": "vacancy", "of": {"defect": "Bi vacancy", "charge": 0}, "method": {"name": "r²SCAN supercell, relaxed in a fixed cell", "program": "dft", "known_error": "In 25 pure metals the vacancy's energy was 0.3 eV from the measured one on average and up to 1.1 eV off, and five vacancies other than O's in compounds with a gap were 0.2 to 1.1 eV too low; no alloy or metallic compound was checked, and of magnetic compounds only two oxides, whose O vacancies were 0.3 and 0.9 eV too high."}, "notes": ["It is in a supercell of 102 atoms that repeats every 9.3 Å.", "In the compound the chemical potential of Bi is at most its element's, and wherever it is lower, the vacancy costs less by as much.", "Only the neutral defect was calculated, though in a crystal with a gap a charged one may cost less.", "The values leave out spin–orbit coupling."], "values": {"formation_energy_with_its_atom_put_in_its_element_eV": 5.75, "the_same_with_no_atom_moved_eV": 8.59, "element_as": "rhombohedral Bi (space group R-3m)", "change_of_net_moment_muB": 1.0}, "structure": {"cell": {"a": 14.673, "b": 3.805, "c": 15, "beta": 93.01}, "sites": [["Bi", "8f", 0.1788, 0.1717, 0.3197], ["Ti", "8f", 0.0522, 0.2508, 0.6403], ["Ti", "8f", 0.1464, 0.26, 0.0171], ["O", "4e", 0, 0.7718, 0.25], ["O", "8f", 0.054, 0.2496, 0.9254], ["O", "8f", 0.0786, 0.2519, 0.1285], ["O", "8f", 0.1376, 0.2469, 0.5345], ["O", "8f", 0.1839, 0.259, 0.7228], ["O", "8f", 0.2308, 0.2335, 0.9171]], "relaxed_in": "r²SCAN", "starting_structure": "a measured one from the Crystallography Open Database"}, "ground_state": {"method": "r²SCAN", "program": "dft", "energy_above_hull_meV_per_atom": 0, "magnetic_order": "none"}, "notes_on_the_results": {"notes": ["Relaxing moves the nearest atoms: 3 O by between 0.99 Å inwards and 0.33 Å outwards. That counts only the distance from the site, and the whole move is up to 1.57 Å. The distances that shorten by 0.4 Å or more, to under 3.6 Å, are 1 O–O from 2.81 to 1.33 Å, 1 Bi–O from 2.78 to 2.23 Å, 1 Bi–O from 2.78 to 2.35 Å, 1 Bi–Ti from 3.83 to 3.41 Å, 1 Bi–O from 2.96 to 2.37 Å, 1 Bi–O from 3.16 to 2.60 Å and 6 more, which may include new bonds.", "The crystal's gap in r²SCAN is 2.56 eV, and the vacancy leaves 1.0 electrons in it, about 0.4 eV above the valence band, and 1.0 electrons in it, about 0.9 eV above the valence band. Its empty levels lie down to about 0.2 eV under the conduction band.", "A learned potential (PET-OMat) gave DFT its first guess. It also pushed the atoms around this vacancy to look for other minima, and the lowest that it reached in that way led DFT to the form that counts. Such a search can miss a still lower one. Four further starting structures for DFT had a new bond between two of the vacancy's anions. Those gave no clearly lower form. Also relaxed: the same site from a starting structure with bonded anions, 0.80 eV higher (its largest move is O's 1.51 Å and its shortest new contact is O–O at 1.31 Å); the same site from a starting structure with bonded anions, 0.83 eV higher (its largest move is O's 1.47 Å and its shortest new contact is O–O at 1.31 Å); the same site from its first guess, 1.31 eV higher (its largest move is Bi's 0.51 Å and its shortest new contact is Bi–O at 2.10 Å).", "The remaining notes are on the crystal's structure and ground state.", "Without spin–orbit coupling, a wide gap in r²SCAN of an oxide of Bi is typically within about 10% of the measured edge of absorption."]}, "run_times": {"this_property": ["The learned potential PET-OMat, relaxations of a supercell with a vacancy (101 atoms, 1 defect position): 1.9 min on 16 vCPUs (AMD EPYC).", "r²SCAN relaxation in a fixed cell, 13 runs (4 k-points): from 57 s (102 atoms, 7 steps) to 1.9 min (101 atoms, spin-polarised, 10 steps) on 16 vCPUs (AMD EPYC), summing to 20 min.", "r²SCAN single point, 17 runs: from 11 s (34 atoms, 48 k-points) to 4.3 min (101 atoms, 16 k-points, spin-polarised) on 16 vCPUs (AMD EPYC), summing to 17 min.", "r²SCAN single point (34 atoms, 12 k-points): 15 s on 4 vCPUs (AMD EPYC).", "Together these used 10 vCPU-hours.", "Its runs, timed or not, include those on the perfect crystal, but not any shared ones behind its element's energy."]}}